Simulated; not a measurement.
{"formula": "Ca2MnAl2Si3O13", "space_group": "P2_1/m", "property": "relaxed structure and formation energy", "method": {"name": "r²SCAN+U (U = 1.7 eV on Mn)", "program": "dft", "known_error": "On oxides and halides with a U in our tests, it missed measured formation enthalpies by 0.03 eV per atom and volumes by 1% on average. Its competing phases and elements may have used any of our builds. Put on one zero, their energies agreed within 0.13 meV per atom in nine of ten, but about one magnetic run in fifty ended in another state."}, "notes": ["The hull is built from a list of measured and predicted phases of these elements, in the same method. Most of those were relaxed by a learned potential and then loosely by DFT, which in a few left the potential's cell as it was.", "The energies of the metals with a U, and of O₂, F₂ and Cl₂, each have a shift that is fitted to measured formation enthalpies.", "A label such as Ca1 counts that element's sites, in the structure's order.", "In our tests on oxides, the gap in r²SCAN with a U missed measured ones by 0.5 eV on average, and was about as often too wide as too narrow.", "r²SCAN+U can choose the wrong magnetic order, or give one to a crystal that really has none."], "caution": "Some of these results are doubtful; see the notes after them.", "structure": {"cell": {"a": 8.878, "b": 5.729, "c": 10.078, "beta": 111.6}, "sites": [["Ca", "2e", 0.2203, 0.25, 0.5882], ["Ca", "2e", 0.5842, 0.25, 0.8381], ["Mn", "2a", 0, 0, 0], ["Al", "2d", 0.5, 0, 0.5], ["Al", "2e", 0.977, 0.25, 0.2807], ["Si", "2e", 0.3027, 0.25, 0.981], ["Si", "2e", 0.6014, 0.25, 0.2652], ["Si", "2e", 0.8668, 0.25, 0.675], ["O", "2e", 0.028, 0.25, 0.1269], ["O", "2e", 0.3114, 0.25, 0.8282], ["O", "2e", 0.3698, 0.25, 0.4458], ["O", "2e", 0.4936, 0.25, 0.0919], ["O", "2e", 0.6722, 0.25, 0.6167], ["O", "2e", 0.7885, 0.25, 0.2863], ["O", "2e", 0.9428, 0.25, 0.8587], ["O", "4f", 0.0591, 0.5158, 0.3697], ["O", "4f", 0.2182, 0.0187, 1.0203], ["O", "4f", 0.44, 0.5185, 0.6645]], "relaxed_in": "r²SCAN+U (U = 1.7 eV on Mn)", "before_relaxation": {"source": "a calculated one from the Materials Project", "space_group": "P2_1/m", "cell": {"a": 8.917, "b": 5.758, "c": 10.359, "beta": 113.72}, "sites": [["Ca", "2e", 0.206, 0.25, 0.5823], ["Ca", "2e", 0.6071, 0.25, 0.8435], ["Mn", "2a", 0, 0, 0], ["Al", "2d", 0.5, 0, 0.5], ["Al", "2e", 0.9513, 0.25, 0.2505], ["Si", "2e", 0.2986, 0.25, 0.9567], ["Si", "2e", 0.588, 0.25, 0.2668], ["Si", "2e", 0.869, 0.25, 0.6776], ["O", "2e", 0.0616, 0.25, 0.1327], ["O", "2e", 0.3383, 0.25, 0.8204], ["O", "2e", 0.36, 0.25, 0.4498], ["O", "2e", 0.4768, 0.25, 0.0944], ["O", "2e", 0.6698, 0.25, 0.592], ["O", "2e", 0.7799, 0.25, 0.2949], ["O", "2e", 0.8958, 0.25, 0.8502], ["O", "4f", 0.0438, 0.5151, 0.3525], ["O", "4f", 0.2003, 0.0099, 0.9666], ["O", "4f", 0.4605, 0.5177, 0.6674]]}}, "values": {"formation_energy_eV_per_atom": -3.071, "energy_above_hull_meV_per_atom": 67, "band_gap_eV": 0.3, "gap_is_direct": false, "least_direct_gap_eV": 0.35, "density_g_per_cm3": 3.35, "volume_Å3_per_atom": 11.35, "magnetic_order": "ferromagnetic", "kind_of_order_is_decided_in_this_method": false, "net_moment_μB_per_formula_unit": 3.0, "dimensions_of_bonding": 3, "is_polar": false, "nearest_neighbours_Å": {"Si–O": 1.57, "Al–O": 1.7, "Mn–O": 1.87, "Ca–O": 2.25}, "neighbours": {"Ca1": "8 O (6 at 2.25 to 2.63 and 2 at 2.98 Å) [2 more O at 3.14 Å]", "Ca2": "7 O (6 at 2.33 to 2.62 and 1 at 2.95 Å) [3 more O at 3.09 to 3.11 Å]", "Mn": "6 O (4 at 1.87 and 2 at 1.95 Å) [MnO₆ octahedron, angles 83 to 97°]", "Al1": "6 O (2 at 1.79, 2 at 1.92 and 2 at 2.11 Å) [AlO₆ octahedron, uneven bonds, angles 83 to 97°]", "Al2": "4 O (1 at 1.70, 1 at 1.77 and 2 at 1.78 Å) [AlO₄ tetrahedron, angles 102 to 127°]", "Si1 and Si2": "4 O at 1.57 to 1.65 Å [SiO₄ tetrahedron, angles 105 to 115°]", "Si3": "4 O (1 at 1.61, 2 at 1.63 and 1 at 1.72 Å) [SiO₄ tetrahedron, angles 105 to 113°]", "O1": "1 Al at 1.77 Å and 2 Mn at 1.87 Å", "O2": "1 Si at 1.57 Å and 2 Ca at 2.25 and 2.39 Å", "O3": "2 Al at 1.79 Å (106° apart) and 1 Ca at 2.29 Å", "O4": "2 Si at 1.65 Å (140° apart) and 1 Ca at 2.95 Å", "O5": "1 Si at 1.61 Å, 2 Al at 2.11 Å and 1 Ca at 2.62 Å", "O6": "1 Si at 1.59 Å and 1 Al at 1.70 Å (Si–O–Al 171°)", "O7": "1 Si at 1.72 Å and 2 Mn at 1.95 Å", "O8": "1 Si at 1.63 Å, 1 Al at 1.78 Å (Si–O–Al 134°) and 2 Ca at 2.63 and 2.98 Å", "O9": "1 Si at 1.64 Å, 1 Mn at 1.87 Å (Si–O–Mn 124°) and 1 Ca at 2.38 Å", "O10": "1 Si at 1.61 Å, 1 Al at 1.92 Å (Si–O–Al 127°) and 2 Ca at 2.33 and 2.38 Å"}, "shortest_distances_of_other_pairs_Å": {"Mn–Mn": 2.86, "Al–Al": 2.86, "Ca–Al": 3.06, "Si–Si": 3.11, "Mn–Si": 3.11, "Al–Si": 3.14, "Mn–Al": 3.24, "Ca–Si": 3.28, "Ca–Ca": 3.29, "Ca–Mn": 3.73}, "lowest_mixture_of_other_formulas": [{"formula": "Ca3Al2Si3O12", "space_group": "Ia-3d", "share_of_atoms": 0.635, "formation_energy_eV_per_atom": -3.401, "structure_is_from": "the Materials Project"}, {"formula": "MnO2", "space_group": "P4_2/mnm", "share_of_atoms": 0.143, "formation_energy_eV_per_atom": -1.836, "structure_is_from": "the Materials Project"}, {"formula": "Al2SiO5", "space_group": "P-1", "share_of_atoms": 0.127, "formation_energy_eV_per_atom": -3.299, "structure_is_from": "the Materials Project"}, {"formula": "SiO2", "space_group": "P3_221", "share_of_atoms": 0.095, "formation_energy_eV_per_atom": -3.12, "structure_is_from": "the Materials Project"}], "energy_above_that_mixture_meV_per_atom": 67}, "notes_on_the_results": {"notes": ["DFT reaches this structure both by itself and after a learned potential has taken the relaxation's first steps. No distortion of lower symmetry was looked for, except any that an order of spins or orbitals brings, so the crystal may be unstable against one.", "The crystal's relaxation moved far from the starting structure.", "Through its 8 O, Ca1 shares a face with 1 Ca, edges with 2 Ca, 3 Al and 1 Si, and corners with 2 Al and 5 Si. Through its 7 O, Ca2 shares a face with 1 Ca, edges with 2 Al and 1 Si, and corners with 2 Mn and 6 Si. Through its 6 O, Mn shares edges with 2 Mn, and corners with 2 Ca, 2 Al and 4 Si. Through its 6 O, Al1 shares edges with 4 Ca and 2 Al, and corners with 4 Si. Through its 4 O, Al2 shares an edge with 1 Ca, and corners with 2 Ca, 2 Mn and 3 Si. Through its 4 O, Si1 shares an edge with 1 Ca, and corners with 3 Ca, 2 Mn and 1 Si (Si–O–Si 140°). Through its 4 O, Si2 shares corners with 5 Ca, 3 Al and 1 Si (Si–O–Si 140°). Through its 4 O, Si3 shares an edge with 1 Ca, and corners with 3 Ca, 2 Mn and 4 Al.", "The formation energy is relative to fcc Ca, Mn's fitted energy, fcc Al, diamond Si and O₂'s fitted energy.", "No other structure of this formula was found to lie lower.", "The magnetic order is undecided, since the lowest states are too close to rank with confidence.", "Occupations of the d shells' natural orbitals, out of 1 for each spin, with U = 1.7 eV on Mn: Mn, majority 0.99 × 3, 0.49, 0.45 and minority 0.33, 0.30, 0.16, 0.12, 0.08.", "The electrons with a U may settle in several states, and this is the lowest that a search found in this cell.", "The band gap is indirect, from a point near k = (0.5, 0.44, −0.03) to the zone-boundary point k = (0, 0, 0.5). Both edges of the gap belong to the majority spin. The least direct gap within one spin lies at a point near k = (0.22, 0.33, −0.56). Here k is in the reciprocal axes of the conventional cell."]}, "run_times": {"relaxation_and_ground_state": ["The learned potential PET-OMat, first guess at the structure, which DFT may not use (42 atoms): 14 s on 4 vCPUs (AMD EPYC).", "r²SCAN+U single point, 43 runs: from 7 s (42 atoms, 32 k-points, light settings) to 4.3 min (84 atoms, 48 k-points, spin-polarised) on 16 vCPUs, summing to 29 min.", "r²SCAN+U search for the lowest filling of the orbitals, 3 runs (42 atoms, 9 k-points, spin-polarised, light settings): 62 s to 4.6 min each on 4 vCPUs (Intel Xeon), summing to 8.9 min.", "r²SCAN+U relaxation, 4 runs (spin-polarised): from 72 s (84 atoms, 24 k-points, 4 steps) to 4.5 min (42 atoms, 96 k-points, 10 steps) on 16 vCPUs, summing to 10 min.", "r²SCAN+U single point with band energies, 2 runs (42 atoms, 96 k-points, spin-polarised): 52 s (bands at 71 k-points) and 60 s (bands at 108 k-points) on 16 vCPUs (AMD EPYC).", "Together these used 11 vCPU-hours."]}}